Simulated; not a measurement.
{"formula": "La2Rh3ZnSn4", "space_group": "P-4m2", "property": "Bader charges", "method": {"name": "r²SCAN, with Bader's analysis of the density", "program": "our DFT code", "known_error": "In our tests on over 100 crystals, our DFT code's and VASP's mean charges of an element differed by 0.01 e in the median, and by about 0.3 e at most, in perchlorates, where our DFT code's match a calculation with all the electrons."}, "notes": ["Sites are numbered by element in the order of the structure's list, and are given only where an element's atoms differ by 0.05 e or more.", "A Bader charge is not an oxidation state: in a salt it's usually smaller, and in an alloy it also counts how the atoms share the space.", "Our own script averages the atoms' charges, and gives any maximum of the density on a bond between two like atoms of a non-metal or metalloid to those atoms.", "Electrons between the atoms, as in an electride, count as an atom's unless the density has a maximum there.", "The values leave out spin–orbit coupling."], "structure": {"cell": {"a": 4.563, "c": 10.659}, "sites": [["La", "2g", 0, 0.5, 0.2476], ["Rh", "1a", 0, 0, 0], ["Rh", "2g", 0, 0.5, 0.6253], ["Zn", "1b", 0.5, 0.5, 0], ["Sn", "1c", 0.5, 0.5, 0.5], ["Sn", "1d", 0, 0, 0.5], ["Sn", "2g", 0, 0.5, 0.8676]], "relaxed_in": "r²SCAN", "starting_structure": "a calculated one from the Alexandria database"}, "values": {"mean_charges_e": {"La": 1.58, "Rh": -1.1, "Zn": -0.07, "Sn": 0.05}, "charges_of_unlike_sites_e": {"Rh1": -0.95, "Rh2": -1.17, "Sn1": 0.25, "Sn2": 0.23, "Sn3": -0.13}, "mean_basin_volumes_Å3": {"La": 23.1, "Rh": 23.1, "Zn": 17.1, "Sn": 22.3}}, "ground_state": {"method": "r²SCAN", "program": "our DFT code", "energy_above_hull_meV_per_atom": 45, "magnetic_order": "none"}, "run_times": {"this_property": ["Our DFT code, r²SCAN single point with Bader charges (10 atoms, 384 k-points): 55 s on 4 vCPUs (Intel Xeon)."]}}